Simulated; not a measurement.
{"formula": "CoPdPt2O6", "space_group": "Cmmm", "property": "orbital make-up of the electronic states", "method": {"name": "r²SCAN+U (U = 2.3 eV on Co), with Löwdin's projections of the states", "program": "our DFT code", "known_error": "In our tests on eleven compounds of Cr to Ni, VASP's U, which acts on other orbitals than our DFT code's, gave the d states 1 to 9 points more of the valence edge, in one made the lowest empty state another band's, and moved the d states' centre up by up to 0.4 eV and the anion's p down by up to 0.6 in the five where those were compared, while another choice of orbitals often changes a share by 10 to 60% of itself."}, "notes": ["Our DFT code projects the states on free atoms' orbitals, made orthogonal by Löwdin's method, and our own script averages over energy, so counts and shares are approximate.", "A shell's centre is the mean energy of the middle 80% of its filled states, over all its element's atoms, and its marks are the means around their 10% and 90% points. Its count includes its share of the bonds, so a formally empty shell has one too.", "What a shell has below the lowest energy that is counted, as in the 2s bands of N, O and F, is left out, so its count can be short.", "Energies are from the valence-band top, and states are counted down to −12 eV. A shell may have gaps between its marks, so its centre is a mean and needn't be a level. Weight in a distant band can pull a mark far out, and the centre too.", "The U lowers the filled states of the shell that it acts on and raises the empty ones, so these figures depend on its size.", "The shares of the highest filled and the lowest empty state are means over any states that are degenerate with them. Those within 0.3 eV can differ, since a flatter band nearby can outweigh that state.", "The rest of the states lies in shells that aren't named, such as most elements' outer s, or in no orbital, as between the atoms. Most metals' empty p shells aren't projected on, so their neighbours' counts and shares take in part of that weight.", "These states are calculated without spin–orbit coupling, which would split Pt 5d.", "The remaining notes are on the crystal's structure and ground state.", "In our tests on oxides, the gap in r²SCAN with a U missed measured ones by 0.5 eV on average, and was about as often too wide as too narrow.", "r²SCAN+U can choose the wrong magnetic order, or give one to a crystal that really has none."], "caution": "The crystal's structure or ground state is in some doubt; see the notes after the results.", "values": {"filled_shells": {"Co 3d": {"electrons_per_atom": 7.2, "centre_eV": -3.49, "lower_mark_eV": -6.0, "upper_mark_eV": -1.5}, "Pd 4d": {"electrons_per_atom": 8.5, "centre_eV": -2.62, "lower_mark_eV": -6.7, "upper_mark_eV": -0.9}, "Pt 5d": {"electrons_per_atom": 7.7, "centre_eV": -4.3, "lower_mark_eV": -7.9, "upper_mark_eV": -1.4}, "O 2p": {"electrons_per_atom": 4.9, "centre_eV": -4.82, "lower_mark_eV": -7.9, "upper_mark_eV": -1.5}}, "shares_within_0.3_eV_of_the_valence_band_top_percent": {"Pd 4d": 67, "O 2p": 18, "Pt 5d": 6, "the rest": 8}, "shares_within_0.3_eV_of_the_conduction_band_bottom_percent": {"Pt 5d": 41, "O 2p": 30, "Pd 4d": 14, "Co 3d": 2, "the rest": 13}, "shares_of_the_highest_filled_state_percent": {"Pd 4d": 62, "O 2p": 21, "Pt 5d": 8, "Co 3d": 2, "the rest": 8}, "shares_of_the_lowest_empty_state_percent": {"Pt 5d": 41, "O 2p": 27, "Pd 4d": 16, "Co 3d": 4, "the rest": 12}}, "structure": {"cell": {"a": 7.051, "b": 9.942, "c": 3.17}, "sites": [["Co", "2a", 0, 0, 0], ["Pd", "2b", 0.5, 0, 0], ["Pt", "4f", 0.25, 0.25, 0.5], ["O", "4j", 0, 0.1483, 0.5], ["O", "8p", 0.2131, 0.3721, 0]], "relaxed_in": "r²SCAN+U (U = 2.3 eV on Co)", "starting_structure": "a calculated one from the Open Quantum Materials Database"}, "ground_state": {"method": "r²SCAN+U", "program": "our DFT code", "energy_above_hull_meV_per_atom": 0, "magnetic_order": "antiferromagnetic"}, "notes_on_the_results": {"notes": ["The remaining notes are on the crystal's structure and ground state.", "The electrons with a U may settle in several states, and this is the lowest that a search found in this cell."]}, "run_times": {"this_property": ["Our DFT code, r²SCAN+U single point with density of states (20 atoms, 6×6×6 k-mesh, 12×12×12 k-mesh for the density of states, spin-polarised): 69 s on 16 vCPUs (AMD EPYC)."]}}